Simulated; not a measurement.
{"formula": "TmCd2", "space_group": "P6/mmm", "property": "relaxed structure and formation energy", "method": {"name": "r²SCAN", "program": "our DFT code", "known_error": "On compounds of trivalent lanthanides with 4f in the core in our tests, it missed measured volumes by 1.5% and five formation enthalpies by 0.1 eV per atom on average. Its competing phases and elements may have used one too. Put on one zero, their energies agreed within 0.13 meV per atom in nine of ten, but about one magnetic run in fifty ended in another state."}, "notes": ["The hull is built from a list of measured and predicted phases of these elements, in the same method. Most of those were relaxed by a learned potential and then loosely by DFT, which in a few left the potential's cell as it was.", "The states at the Fermi level are averaged over about 0.1 eV.", "The formation energy is relative to hcp Tm (taken without spin, though weak 5d moments would lower it by about 25 meV per atom) and hcp Cd.", "Our list of phases has no other structure of this formula, so none was compared.", "The relaxed crystal is itself among the listed phases, one from the Materials Project.", "Tm is calculated as trivalent, with its 4f electrons held in the core, so their moment and levels are left out. Its PAW file is pslibrary's, regenerated with an added f projector that was set by agreement with VASP.", "Holding 4f in the core leaves false steps in formation energy from one lanthanide to the next. The energy above the hull mostly cancels these steps. A frozen 4f shell overstates the lanthanides' contraction. In our r²SCAN tests against measured cells, insulators' volumes were typically 2% too large with Pr or Nd and 1 to 2% too small with Dy to Tm, against 0.5% too large with Y, La or Lu."], "values": {"formation_energy_eV_per_atom": -0.346, "energy_above_hull_meV_per_atom": 0, "band_gap_eV": 0.0, "states_at_fermi_level_per_eV_per_atom": 0.61, "unenhanced_sommerfeld_coefficient_mJ_per_K2_per_mol_of_atoms": 1.43, "density_g_per_cm3": 9.33, "volume_Å3_per_atom": 23.35, "magnetic_order_without_4f_moments": "none", "dimensions_of_bonding": 3, "is_polar": false, "nearest_neighbours_Å": {"Cd–Cd": 2.81, "Tm–Cd": 3.29}, "neighbours": {"Tm": "12 Cd at 3.29 Å and 2 Tm at 3.41 Å", "Cd": "5 Cd (3 at 2.81 and 2 at 3.41 Å) and 6 Tm at 3.29 Å"}, "lowest_mixture_of_other_formulas": [{"formula": "TmCd3", "space_group": "Cmcm", "share_of_atoms": 0.667, "formation_energy_eV_per_atom": -0.297, "structure_is_from": "the Materials Project"}, {"formula": "TmCd", "space_group": "Pm-3m", "share_of_atoms": 0.333, "formation_energy_eV_per_atom": -0.378, "structure_is_from": "the Materials Project"}], "energy_above_that_mixture_meV_per_atom": -22}, "measured": ["The calculation began from the structure of COD 1524584 (Iandelli and Palenzona, Journal of the Less-Common Metals 15, 273, 1968).", "Measured on TmCd2 (P-3m1): volume 23.46 Å³/atom (diffraction)."], "structure": {"cell": {"a": 4.872, "c": 3.408}, "sites": [["Tm", "1a", 0, 0, 0], ["Cd", "2d", "1/3", "2/3", 0.5]], "relaxed_in": "r²SCAN", "before_relaxation": {"source": "a measured one from the Crystallography Open Database", "space_group": "P-3m1", "cell": {"a": 4.88, "c": 3.413}, "sites": [["Tm", "1a", 0, 0, 0], ["Cd", "2d", "1/3", "2/3", 0.42]]}}, "notes_on_the_results": {"notes": ["DFT reaches this structure both by itself and after a learned potential has taken the relaxation's first steps. No distortion of lower symmetry was looked for, except any that an order of spins or orbitals brings, so the crystal may be unstable against one.", "The crystal's relaxation began in space group P-3m1 with 3 atoms in the primitive cell, and ended within 0.03 Å of the higher symmetry of space group P6/mmm.", "No lower state came from starting with parallel or opposed spins."]}, "run_times": {"relaxation_and_ground_state": ["Our DFT code, r²SCAN single point, 10 runs: from 5 s (3 atoms, 175 k-points, spin-polarised) to 19 s (6 atoms, 288 k-points, spin-polarised, light settings) on 4 vCPUs (AMD EPYC), summing to 90 s.", "Our DFT code, r²SCAN relaxation, 2 runs (3 atoms): 12 s (243 k-points, 4 steps) and 18 s (576 k-points, 6 steps) on 4 vCPUs (Intel Xeon).", "Our DFT code, r²SCAN relaxation (3 atoms, 3,648 k-points, 5 steps): 9 s on 16 vCPUs (AMD EPYC).", "Our DFT code, r²SCAN single point with band energies (3 atoms, 768 k-points, bands at 375 k-points): 11 s on 4 vCPUs (AMD EPYC).", "Together these used 11 vCPU-minutes."]}}